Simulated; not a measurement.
{"formula": "Pd5GaSb", "space_group": "P4/mmm", "property": "band gap", "method": {"name": "HSE06, without phonons or spin–orbit coupling, but for the values that name the coupling", "program": "dft", "known_error": "In our tests HSE06 closed several narrow gaps, of up to 0.3 eV, and an optical one of 0.75 eV. A zero can also be false where the real crystal has a lower symmetry."}, "structure": {"cell": {"a": 3.995, "c": 7.243}, "sites": [["Pd", "1a", 0, 0, 0], ["Pd", "4i", 0, 0.5, 0.2573], ["Ga", "1c", 0.5, 0.5, 0], ["Sb", "1b", 0, 0, 0.5]], "relaxed_in": "r²SCAN", "starting_structure": "a calculated one from the Open Quantum Materials Database"}, "values": {"band_gap_eV": 0.0, "band_gap_with_spin_orbit_eV": 0.0}, "ground_state": {"method": "r²SCAN", "program": "dft", "energy_above_hull_meV_per_atom": 28, "band_gap_eV": 0.0, "band_gap_with_spin_orbit_eV": 0.0, "magnetic_order": "none"}, "notes_on_the_results": {"notes": ["When HSE06 is made self-consistent with spin–orbit coupling, there is still no gap."]}, "run_times": {"this_property": ["HSE06 single point with band energies (7 atoms, 128 k-points, bands at 5 k-points): 18 s on 16 vCPUs (AMD EPYC).", "r²SCAN+SOC single point with band energies (7 atoms, 216 k-points, with a search for the band edges over many further k-points): 11 s on 16 vCPUs (AMD EPYC).", "HSE06+SOC single point with band energies (7 atoms, 128 k-points, bands at 2 k-points): 2.6 min on 16 vCPUs (AMD EPYC).", "Together these used 49 vCPU-minutes."]}}